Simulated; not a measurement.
{"formula": "MnCr2RuO8", "space_group": "Cmmm", "property": "magnetic moments under pressure", "method": {"name": "r²SCAN+U (U = 1.7 eV on Mn and 1 eV on Cr), from cells of slightly less and more volume with the shape and atoms relaxed, at 0 K", "program": "dft", "known_error": "In our tests of r²SCAN on three strongly magnetic metals, the net moment's fall with pressure was within 12% of the measured one in two of them, but three times too small in YFe₂, and in 29 crystals whose d ln m/d ln V was 1 or more, another meta-GGA found no magnetic order in half, and typically differed by a factor of two in the rest."}, "notes": ["The remaining notes are on the crystal's structure and ground state.", "r²SCAN+U can choose the wrong magnetic order, or give one to a crystal that really has none."], "caution": "The crystal's structure or ground state is in some doubt; see the notes after the results.", "values": {"log_moment_slope_with_log_volume": 1.16, "hydrostatic_bulk_modulus_GPa": 226}, "structure": {"cell": {"a": 6.279, "b": 6.354, "c": 5.885}, "sites": [["Mn", "2a", 0, 0, 0], ["Cr", "4l", 0, 0.5, 0.2451], ["Ru", "2d", 0, 0, 0.5], ["O", "4g", 0.3025, 0, 0], ["O", "4h", 0.306, 0, 0.5], ["O", "8n", 0, 0.1949, 0.2464]], "relaxed_in": "r²SCAN+U (U = 1.7 eV on Mn and 1 eV on Cr)", "starting_structure": "a calculated one from the Alexandria database"}, "ground_state": {"method": "r²SCAN+U", "program": "dft", "energy_above_hull_meV_per_atom": 17, "magnetic_order": "antiferromagnetic", "kind_of_order_is_decided_in_this_method": false}, "notes_on_the_results": {"notes": ["With 2% less and more volume (steps of 0.02 in ln V), and the shape and atoms relaxed, in the same magnetic order, the pressure changes by +4.78 and −4.27 GPa, which is a bulk modulus of 226 GPa. Each 1% of volume changes a by 0.35%, b by 0.44% and c by 0.21%.", "The integral of the spin density's size, which is 0.87 μB per atom, changes by −2.29% when squeezed and by +2.37% when stretched, so d ln m/d ln V is 1.16.", "The remaining notes are on the crystal's structure and ground state.", "The magnetic order is undecided, since the lowest states are too close to rank with confidence.", "The crystal comes out as a metal with its U, which suits insulators: a U favours moments, and an order of charges or orbitals that would open a gap can be missed.", "The ground state leaves out spin–orbit coupling, which is strong on Ru, and can change or remove the moments, and with them the order and any gap."]}, "run_times": {"this_property": ["r²SCAN+U relaxation in a fixed cell, 6 runs (24 atoms, 392 k-points, spin-polarised): from 38 s to 3.5 min (both of those: 3 steps) on 16 vCPUs, summing to 12 min."]}}